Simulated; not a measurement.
{"formula": "Gd3NbO7", "space_group": "Pc", "property": "band gap", "method": {"name": "HSE06, without phonons or spin–orbit coupling", "program": "dft", "known_error": "In our tests on 35 oxides of early transition metals to which it gave over 4 eV, HSE06's gap was always wider than the measured one, mostly an edge of absorption, by 1.0 eV on average."}, "notes": ["HSE06 with spin–orbit coupling isn't set up here for magnets.", "Coordinates of k are in the reciprocal axes of the conventional cell.", "The remaining notes are on the crystal's structure and ground state.", "r²SCAN can choose the wrong magnetic order, or give one to a crystal that really has none."], "caution": "The crystal's structure or ground state is in some doubt; see the notes after the results.", "values": {"band_gap_eV": 4.46, "gap_type": "indirect", "valence_top_at": "zone-boundary point k = (0.5, 0, 0)", "conduction_bottom_at": "zone-boundary point k = (0.5, 0.5, 0)", "least_direct_gap_eV": 4.52, "least_direct_gap_at": "zone-boundary point k = (0.5, 0.5, 0)", "band_gap_with_spin_orbit_eV": null}, "structure": {"cell": {"a": 8.136, "b": 5.625, "c": 7.661, "beta": 117.95}, "sites": [["Gd", "2a", 0, -0.0044, 0], ["Gd", "2a", 0.216, 0.4768, 0.925], ["Gd", "2a", 0.4596, 0.0336, 0.3705], ["Nb", "2a", 0.6799, 0.4696, 0.7449], ["O", "2a", 0.1255, 0.1167, 0.8066], ["O", "2a", 0.2082, 0.2859, 0.185], ["O", "2a", 0.4048, 0.2482, 0.6321], ["O", "2a", 0.5115, 0.268, 0.1157], ["O", "2a", 0.6728, 0.349, 0.5101], ["O", "2a", 0.7404, 0.185, 0.9055], ["O", "2a", 0.9183, 0.3873, 0.3539]], "relaxed_in": "r²SCAN", "starting_structure": "a calculated one from the Alexandria database"}, "ground_state": {"method": "r²SCAN", "program": "dft", "energy_above_hull_meV_per_atom": 116, "band_gap_eV": 3.25, "magnetic_order": "antiferromagnetic", "kind_of_order_is_decided_in_this_method": false}, "notes_on_the_results": {"notes": ["The remaining notes are on the crystal's structure and ground state.", "The crystal's relaxation moved far from the starting structure.", "The crystal lies 116 meV per atom above another structure of this formula, one from the Materials Project in space group C222_1.", "The magnetic order is undecided, since the lowest states are too close to rank with confidence.", "The gap depends on the order: in r²SCAN and on the same k-points, another state, with a net moment of 7.0 μB per formula unit, has a gap that is 0.12 eV narrower."]}, "run_times": {"this_property": ["HSE06 single point with band energies (22 atoms, 24 k-points, bands at 4 k-points, spin-polarised): 61 s on 16 vCPUs (AMD EPYC)."]}}